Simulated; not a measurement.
{"formula": "DyVO4", "space_group": "I4_1/amd", "property": "the elastic constants, and the bulk, shear and Young's moduli", "method": {"name": "small strains, starting from the crystal as relaxed in revPBE+D3", "program": "our DFT code", "run_in": "revPBE+D3", "as_run": ["Our DFT code strained the relaxed crystal, in revPBE+D3."], "in_general": "The cell is strained slightly along each independent direction, its atoms are relaxed, and the elastic constants are read from the stresses, in the ground state's own method and magnetic order. The moduli are Hill's means for a dense polycrystal at 0 K. They say how a perfect crystal gives at first, and nothing of when it yields or breaks. Our DFT code, VASP or ABINIT gives the forces and stresses, and our own scripts fit the constants to them. Outside our DFT code they also relax the atoms, and they correct VASP's stress for its cutoff.", "caveats": ["Our PAW files hold the 4f electrons of Dy in the core, as those of a trivalent ion, so its 4f moments and levels are left out unless a method treats that shell by name."]}, "notes": ["Our DFT code strained the relaxed crystal, in revPBE+D3."], "caution": "Some of these results are doubtful; see the notes after them.", "structure": {"origin_choice": 2, "cell": {"a": 7.142, "c": 6.297}, "sites": [["Dy", "4a", 0, 0.75, 0.125], ["V", "4b", 0, 0.25, 0.375], ["O", "16h", 0, 0.0649, 0.2013]], "relaxed_in": "revPBE+D3", "starting_structure": "a measured one from the Crystallography Open Database"}, "values": {"bulk_modulus_in_GPa": 135, "shear_modulus_in_GPa": 50, "Young's_modulus_in_GPa": 133}, "notes_on_the_results": {"notes": ["Elastic constants in GPa (atoms relaxed under strains of about 1%, x along a and y in the plane of a and b): C₁₁ = 250, C₁₂ = 47.4, C₁₃ = 83.4, C₃₃ = 299, C₄₄ = 45.3, C₆₆ = 15.9.", "A polycrystal, by Hill's mean: bulk modulus 135 GPa, shear modulus 49.7 GPa, Young's modulus 133 GPa, Poisson's ratio 0.34. The crystal is so anisotropic that the mean is only a rough guide, since Reuss's and Voigt's bounds put the shear modulus between 39.1 and 60.3 GPa."]}, "run_times": {"this_calculation": ["Our DFT code, revPBE+D3 relaxation in a fixed cell for the elastic constants (12 atoms, 5×5×5 k-mesh, 6 steps): 13 s on 16 vCPUs (Intel Xeon).", "Our DFT code, revPBE+D3 relaxation in a fixed cell for the elastic constants, 3 runs (12 atoms, 5×5×5 k-mesh): from 12 s (4 steps) to 25 s (6 steps) on 4 vCPUs (AMD EPYC), summing to 50 s.", "Together these used 6.8 vCPU-minutes."]}}